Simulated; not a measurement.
{"formula": "Co2GaAl", "space_group": "P4/mmm", "property": "optical response and colour of a metal", "method": {"name": "r²SCAN", "program": "dft", "known_error": "In our tests on 21 metals, its reflectance near 633 nm missed the measured one by 4 percentage points in the median, but by 19 to 28 in copper, TiN and AuAl₂, and in an earlier test by 38 in VN."}, "notes": ["The spectrum is that of independent particles, without local fields or spin–orbit coupling. The free electrons' damping isn't calculated, but taken as 0.1 eV. The transitions between bands are smeared by 0.1 eV, and their lifetimes, which would smooth peaks and dips, are left out.", "A reflectance is a flat surface's at normal incidence, and the colour is that of its mirror reflection in daylight. They and ε are means over polarisations. The film is free-standing and has that mean ε, and the sunlight is AM1.5G. The sphere is far smaller than the wavelength, and a value for a range is a mean over photon energy.", "These are the figures of the magnetic order that is given, and can change much with that order. The plasma energy and colour can be far off if the moments are false.", "The lowest plasmon is taken as the first energy at which ε₁ rises through zero with an ε₂ under 2, or under 5 if that zero is sharp. The strongest peak of energy loss can lie far higher. Over 8 eV ε₁ often grazes zero, so the plasmon can be many eV wide, and another zero could have counted. Its energy hasn't been tested against measurement.", "The remaining notes are on the crystal's structure and ground state.", "r²SCAN can give a metal moments that are too large, or that the real one lacks, and can choose the wrong order."], "structure": {"cell": {"a": 2.868, "c": 5.591}, "sites": [["Co", "2g", 0, 0, 0.2491], ["Ga", "1c", 0.5, 0.5, 0], ["Al", "1d", 0.5, 0.5, 0.5]], "relaxed_in": "r²SCAN", "starting_structure": "a calculated one from the Materials Project"}, "values": {"unscreened_plasma_energy_of_free_electrons_eV": 4.45, "least_unscreened_plasma_energy_over_polarisations_eV": 3.2, "polarisation_of_plasmon_and_onset": "across c", "lowest_plasmon_eV": 19.06, "interband_onset_eV": null, "reflectance_percent": {"450 nm": 43, "550 nm": 46, "633 nm": 50, "650 nm": 50}, "permittivity_at_633_nm": {"ε1": 0.78, "ε2": 16}, "interband_ε2": {"0.5 eV": 19, "0.75 eV": 23, "1 eV": 22, "1.25 eV": 23, "1.5 eV": 19, "2 eV": 16, "3 eV": 8.7, "5 eV": 9.2}, "colour_CIELAB": {"L*": 74, "a*": 2, "b*": 4, "C*": 4}, "sunlight_absorbed_by_an_opaque_piece_percent": 48, "daylight_through_a_10_nm_film_percent": 32, "width_of_hyperbolic_range_eV": 0.0, "absorption_of_a_small_sphere_in_water_um2_per_um3": {"400 to 700 nm": 19, "700 to 1350 nm": 6.7}, "mean_interband_ε2_from_800_to_2500_nm": 22}, "ground_state": {"method": "r²SCAN", "program": "dft", "energy_above_hull_meV_per_atom": 0, "magnetic_order": "antiferromagnetic"}, "notes_on_the_results": {"notes": ["The DFT code found the electrons' ground state again for the spectrum, with its own PAW datasets, at the structure that an earlier build had relaxed. The spectrum's ε₁ includes, at each photon energy, the part from the empty bands above those that are summed, and from the atoms' cores where their datasets allow that.", "The free electrons' plasma energy is 4.45 eV (5.0 across c and 3.2 along c). The plasmon is given for light polarised across c, where the crystal conducts best. That polarisation's ε₁ first rises through zero at 1.57 eV, but with an ε₂ of 17 that is too damped to count as a plasmon. The lowest zero that is sharp, or has little loss, is the plasmon at 19.06 eV.", "Up to 8 eV, the mean ε₂ of the transitions between bands has local peaks of 23 at 0.8 eV, 15 at 5.3 eV and 14 at 6.6 eV. For light polarised across c, the ε₂ of the transitions between bands is already over 1 at 0.3 eV, the lowest energy that is looked at, so no onset is given. A clear window, in which it stays under 1 just above the plasmon, is looked for only where the plasmon lies under 5 eV.", "At 633 nm, by axis, ε is −0.17 + 16i across c and 2.7 + 17i along c.", "Between 0.5 and 5 eV, a small sphere of it in water absorbs with its most prominent peak at 3.16 eV, where its cross-section for each volume is 32 μm² per μm³ and ε is 1.4 + 6.2i for the polarisation that absorbs most. The sphere's plasmon needs ε₁ near −3.5 and a small ε₂.", "From 0.47 eV to 1.56 eV, ε₁ is negative for one polarisation and positive for another, and that is the widest of several such stretches. But to count as hyperbolic it has to be larger in size than ε₂ in both, and no such range is 0.05 eV wide. Within that stretch it comes nearest at 0.66 eV, where ε is −32 + 27i across c and 15 + 33i along c."]}, "run_times": {"this_property": ["r²SCAN single point with independent-particle optics (4 atoms, 4,608 k-points, 27 empty bands, k·p interpolation between the k-points, spin-polarised): 34 s on 16 vCPUs (Intel Xeon)."]}}